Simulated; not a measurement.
{"formula": "Tl3AgMn2Se6", "space_group": "C2/m", "property": "relaxed structure and formation energy", "method": {"name": "r²SCAN", "program": "our DFT code", "known_error": "On magnetic metals in our tests, it missed measured formation enthalpies by 0.08 eV per atom and volumes by 2% on average. Its competing phases and elements may have used any of our builds. Put on one zero, their energies agreed within 0.13 meV per atom in nine of ten, but about one magnetic run in fifty ended in another state."}, "notes": ["A learned potential took the relaxation's first steps, and DFT finished it. No distortion of lower symmetry was looked for, except any that an order of spins or orbitals brings, so the crystal may be unstable against one.", "The values with spin–orbit coupling rest on a further run, with no atom moved and the spins started along c. All the others leave it out. In our tests on six compounds, our DFT code and VASP differed by 0.01 eV per atom on average in the coupling's effect on the formation energy.", "The hull is built from a list of measured and predicted phases of these elements, in the same method. Most of those were relaxed by a learned potential and then loosely by DFT, which in a few left the potential's cell as it was.", "In our tests the cohesive energies of 22 transition metals missed by 0.4 eV per atom on average, and a compound carries its elements' errors in proportion.", "Without spin–orbit coupling, which lowers free atoms of Tl, Pb, Bi and Po, the cohesive energy is too high.", "The states at the Fermi level are averaged over about 0.1 eV.", "A label such as Tl1 counts that element's sites, in the structure's order.", "Our list of phases has no other structure of this formula, so none was compared.", "Without a U, r²SCAN can turn an insulating sulfide or selenide with moments into a metal, as r²SCAN did GaV₄S₈ in our tests, though most such metals had no gap in HSE06 either.", "r²SCAN can give a metal moments that are too large, or that the real one lacks, and can choose the wrong order."], "values": {"formation_energy_eV_per_atom": -0.499, "energy_above_hull_meV_per_atom": 40, "cohesive_energy_eV_per_atom": 3.06, "band_gap_eV": 0.0, "states_at_fermi_level_per_eV_per_atom": 0.45, "unenhanced_sommerfeld_coefficient_mJ_per_K2_per_mol_of_atoms": 1.05, "density_g_per_cm3": 7.53, "volume_Å3_per_atom": 23.97, "magnetic_order": "ferromagnetic", "kind_of_order_is_decided_in_this_method": true, "net_moment_μB_per_formula_unit": 6.54, "formation_energy_with_spin_orbit_eV_per_atom": -0.471, "band_gap_with_spin_orbit_eV": 0.0, "states_at_fermi_level_with_spin_orbit_per_eV_per_atom": 0.44, "dimensions_of_bonding": 3, "is_polar": false, "nearest_neighbours_Å": {"Mn–Se": 2.58, "Ag–Se": 2.73, "Tl–Se": 3.09}, "neighbours": {"Tl1": "6 Se (2 at 3.12 and 4 at 3.22 Å) [TlSe₆ octahedron, angles 74 to 106°]", "Tl2": "6 Se (2 at 3.09, 2 at 3.21 and 2 at 3.22 Å) and 1 Tl at 3.74 Å [TlSe₆ octahedron, angles 74 to 109°]", "Ag": "6 Se (2 at 2.73 and 4 at 2.82 Å) [AgSe₆ octahedron, angles 82 to 98°]", "Mn": "6 Se (2 at 2.58, 2 at 2.59 and 2 at 2.60 Å) [MnSe₆ octahedron, angles 79 to 95°]", "Se1": "2 Mn at 2.58 Å, 1 Ag at 2.73 Å and 3 Tl (1 at 3.12 and 2 at 3.22 Å)", "Se2": "2 Mn at 2.59 and 2.60 Å, 1 Ag at 2.82 Å and 3 Tl (1 at 3.09, 1 at 3.21 and 1 at 3.22 Å)"}, "shortest_distances_of_other_pairs_Å": {"Mn–Mn": 3.9, "Ag–Mn": 3.91}, "lowest_mixture_of_other_formulas": [{"formula": "TlMnSe2", "space_group": "Pnma", "share_of_atoms": 0.667, "formation_energy_eV_per_atom": -0.681, "structure_is_from": "our own calculations"}, {"formula": "TlAgSe2", "space_group": "I-42d", "share_of_atoms": 0.333, "formation_energy_eV_per_atom": -0.252, "structure_is_by_analogy": true}], "energy_above_that_mixture_meV_per_atom": 40}, "structure": {"cell": {"a": 6.786, "b": 11.792, "c": 7.531, "beta": 107.3}, "sites": [["Tl", "2a", 0, 0, 0], ["Tl", "4g", 0, 0.3415, 0], ["Ag", "2d", 0, 0.5, 0.5], ["Mn", "4h", 0, 0.1685, 0.5], ["Se", "4i", 0.2064, 0, 0.6813], ["Se", "8j", 0.2443, 0.3204, 0.6964]], "relaxed_in": "r²SCAN", "before_relaxation": {"source": "a calculated one from the Alexandria database", "space_group": "C2/m", "cell": {"a": 6.758, "b": 11.756, "c": 7.651, "beta": 107.04}, "sites": [["Tl", "2a", 0, 0, 0], ["Tl", "4g", 0, 0.3448, 0], ["Ag", "2d", 0, 0.5, 0.5], ["Mn", "4h", 0, 0.1688, 0.5], ["Se", "4i", 0.1983, 0, 0.6733], ["Se", "8j", 0.2458, 0.317, 0.6912]]}}, "notes_on_the_results": {"notes": ["Through its 6 Se, each Tl shares edges with 6 Tl, 2 Ag and 4 Mn, and corners with 2 Ag and 4 Mn. Through its 6 Se, Ag shares edges with 6 Tl and 6 Mn, and corners with 6 Tl. Through its 6 Se, Mn shares edges with 6 Tl, 3 Ag and 3 Mn, and corners with 6 Tl.", "The formation energy is relative to hcp Tl, fcc Ag, antiferromagnetic δ-Mn (lower in r²SCAN than its usual form) and trigonal Se."]}, "run_times": {"relaxation_and_ground_state": ["The learned potential PET-OMat, first guess at the structure, which DFT may not use (12 atoms): 9 s on 4 vCPUs (AMD EPYC).", "Our DFT code, r²SCAN single point (12 atoms, 40 k-points, spin-polarised): 33 s on 4 vCPUs (Intel Xeon).", "Our DFT code, r²SCAN single point, 16 runs (spin-polarised): from 11 s (12 atoms, 108 k-points, light settings) to 88 s (48 atoms, 36 k-points, light settings) on 16 vCPUs (Intel Xeon), summing to 11 min.", "Our DFT code, r²SCAN relaxation, 7 runs (spin-polarised): from 51 s (12 atoms, 360 k-points, 4 steps) to 4.2 min (48 atoms, 40 k-points, 8 steps) on 16 vCPUs (Intel Xeon), summing to 18 min.", "Our DFT code, r²SCAN single point with band energies (12 atoms, 360 k-points, bands at 227 k-points, spin-polarised): 1.9 min on 16 vCPUs (Intel Xeon).", "Our DFT code, r²SCAN single point with density of states (12 atoms, 80 k-points, 640-point k-mesh for the density of states, spin-polarised): 29 s on 16 vCPUs (Intel Xeon).", "Our DFT code, r²SCAN+SOC single point with density of states (12 atoms, 80 k-points, 640-point k-mesh for the density of states): 2.4 min on 16 vCPUs (Intel Xeon).", "Together these used 9.1 vCPU-hours."]}}